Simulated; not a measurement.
{"formula": "Ba5Re3O15Br", "space_group": "P6_3cm", "property": "effective masses", "method": {"name": "r²SCAN without spin–orbit coupling or phonons, as the bare bands' conductivity masses, averaged over each edge's carriers at 300 K", "program": "The DFT code and BoltzTraP2 26.3.1"}, "notes": ["A carrier's mass is the harmonic mean over directions.", "The distance to the next band is the least at one k-point, among the states within 0.1 eV of the edge.", "A density-of-states mass gives the effective density of states at 300 K, and can lie under the conductivity mass where a band isn't parabolic.", "Spin–orbit coupling on its heavy atoms can change the masses markedly.", "Coordinates of k are in the reciprocal axes of the conventional cell.", "The remaining notes are on the crystal's structure and ground state.", "The gap in r²SCAN is typically 20 to 30% too narrow, by our tests."], "caution": "Some of these results are doubtful; see the notes after them.", "structure": {"cell": {"a": 11.018, "c": 7.823}, "sites": [["Ba", "4b", "1/3", "2/3", 0], ["Ba", "6c", 0.2672, 0, 0.2403], ["Re", "6c", 0.3923, 0, 0.7947], ["O", "6c", 0.2994, 0, 0.6154], ["O", "12d", 0.1301, 0.5523, 0.2558], ["O", "12d", 0.1311, 0.3903, 0.9348], ["Br", "2a", 0, 0, 0.472]], "relaxed_in": "r²SCAN", "starting_structure": "a measured one from the Crystallography Open Database"}, "values": {"electron_mass_mₑ": 32, "electron_masses_by_direction_mₑ": {"in the ab plane": 38, "along c": 24}, "electron_density_of_states_mass_mₑ": 19, "effective_density_of_conduction_states_at_300_K_per_cm3": 2.1e+21, "conduction_bottom_at": "Γ", "distance_to_the_next_conduction_band_eV": 0.0, "hole_mass_mₑ": 17, "hole_masses_by_direction_mₑ": {"in the ab plane": 20, "along c": 12}, "hole_density_of_states_mass_mₑ": 13, "effective_density_of_valence_states_at_300_K_per_cm3": 1.2e+21, "valence_top_at": "K", "distance_to_the_next_valence_band_eV": 0.0}, "ground_state": {"method": "r²SCAN", "program": "dft", "energy_above_hull_meV_per_atom": 0, "magnetic_order": "none"}, "notes_on_the_results": {"notes": ["The conduction band comes within 0.02 eV of its bottom at K too.", "HSE06 puts a band edge in another valley, so the masses may differ from these.", "With spin–orbit coupling the conduction bottom is at a point near k = (0, 0, 0.17), so the electrons' masses may differ from these."], "on_the_method": {"known_error": "We have no test on bands as narrow as its electrons' and holes', whose masses depend strongly on the functional, and whose real carriers often hop as small polarons."}}, "run_times": {"this_property": ["r²SCAN single point with band energies, 5 runs (48 atoms, 12 k-points): from 19 s (bands at 16 k-points) to 5.4 min (bands at 320 k-points) on 16 vCPUs, summing to 13 min.", "BoltzTraP2, band interpolation and Boltzmann transport (48 atoms, 13 bands, 97 irreducible k-points): 4 s on 4 vCPUs (Intel Xeon).", "Together these used 3.4 vCPU-hours."]}}